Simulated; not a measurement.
{"formula": "Sr3Fe2IrO9", "space_group": "P-3m1", "property": "band gap", "method": {"name": "HSE06, without phonons or spin–orbit coupling", "program": "dft", "known_error": "In our tests on 44 magnetic insulators of 3d metals, HSE06 missed the measured gap, mostly an edge of absorption, by 0.7 eV on average, and was usually too wide."}, "notes": ["Whether the gap is direct is judged in the zone of the magnetic cell, which is twice as large as the crystal's primitive cell and folds its bands.", "Spin–orbit coupling, which is left out, may change this gap.", "An atomic sphere holds only a third to three quarters of a 4d or 5d ion's spin.", "The remaining notes are on the crystal's structure and ground state.", "The magnetic orders were compared without spin–orbit coupling, which is strong on Ir, and can change which is lowest.", "r²SCAN+U can choose the wrong magnetic order, or give one to a crystal that really has none."], "caution": "Some of these results are doubtful; see the notes after them.", "structure": {"cell": {"a": 5.574, "c": 6.841}, "sites": [["Sr", "1a", 0, 0, 0], ["Sr", "2d", "1/3", "2/3", 0.3279], ["Fe", "2d", "1/3", "2/3", 0.8506], ["Ir", "1b", 0, 0, 0.5], ["O", "3e", 0.5, 0, 0], ["O", "6i", 0.1634, 0.8366, 0.6612]], "relaxed_in": "r²SCAN+U (U = 2.5 eV on Fe)", "starting_structure": "a calculated one from the Alexandria database"}, "values": {"band_gap_eV": 1.64, "gap_type": "direct", "least_direct_gap_eV": 1.64, "band_gap_with_spin_orbit_eV": null, "sizes_of_the_largest_moments_within_atomic_spheres_μB": {"Fe": 3.87, "Ir": 1.28, "O": 0.23}}, "ground_state": {"method": "r²SCAN+U", "program": "dft", "energy_above_hull_meV_per_atom": 0, "band_gap_eV": 0.63, "band_gap_with_spin_orbit_eV": 0.6, "magnetic_order": "antiferromagnetic"}, "notes_on_the_results": {"notes": ["HSE06 can hold up moments and open a false gap in a compound of a 4d or 5d metal that is really a metal, as many ruthenates and molybdates are.", "HSE06 with spin–orbit coupling isn't set up here for magnets. The change that the coupling makes in r²SCAN+U would leave a gap of 1.61 eV, but what it does to this partly filled shell there needn't hold in HSE06."]}, "run_times": {"this_property": ["HSE06 single point with band energies (30 atoms, 36 k-points, bands at 3 k-points, spin-polarised): 1.9 min on 16 vCPUs (AMD EPYC)."]}}